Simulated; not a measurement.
{"formula": "CsK2PbCl5", "space_group": "Immm", "property": "Bader charges", "method": {"name": "r²SCAN+rVV10, with Bader's analysis of the density", "program": "our DFT code", "known_error": "In our tests on over 100 crystals, our DFT code's and VASP's mean charges of an element differed by 0.01 e in the median, and by about 0.3 e at most, in perchlorates, where our DFT code's match a calculation with all the electrons."}, "notes": ["Sites are numbered by element in the order of the structure's list, and are given only where an element's atoms differ by 0.05 e or more.", "A Bader charge is not an oxidation state: in a salt it's usually smaller, and in an alloy it also counts how the atoms share the space.", "Our own script averages the atoms' charges, and gives any maximum of the density on a bond between two like atoms of a non-metal or metalloid to those atoms.", "The values leave out spin–orbit coupling.", "The remaining notes are on the crystal's structure and ground state.", "Without spin–orbit coupling, the gap in r²SCAN+rVV10 of a halide of Tl or Pb is typically about 10% too narrow.", "With spin–orbit coupling a gap in r²SCAN+rVV10 is usually too narrow, so it needn't be nearer the real one than the gap without."], "structure": {"cell": {"a": 5.453, "b": 7.606, "c": 15.211}, "sites": [["Cs", "2a", 0, 0, 0], ["K", "4j", 0.5, 0, 0.2953], ["Pb", "2c", 0.5, 0.5, 0], ["Cl", "2d", 0.5, 0, 0.5], ["Cl", "8l", 0, 0.2514, 0.361]], "relaxed_in": "r²SCAN+rVV10", "starting_structure": "a calculated one from the Alexandria database"}, "values": {"mean_charges_e": {"Cs": 0.9, "K": 0.87, "Pb": 1.29, "Cl": -0.79}, "charges_of_unlike_sites_e": {"Cl1": -0.74, "Cl2": -0.8}, "mean_basin_volumes_Å3": {"Cs": 42.9, "K": 22.4, "Pb": 22.3, "Cl": 37.2}}, "ground_state": {"method": "r²SCAN+rVV10", "program": "our DFT code", "energy_above_hull_meV_per_atom": 67, "magnetic_order": "none"}, "notes_on_the_results": {"notes": ["The basins leave out 6% of the cell, where the density is under 0.001 electrons per bohr³."]}, "run_times": {"this_property": ["Our DFT code, r²SCAN+rVV10 single point with Bader charges (9 atoms, 135 k-points): 37 s on 4 vCPUs (Intel Xeon)."]}}